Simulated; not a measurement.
{"formula": "BaSrTiO4", "space_group": "I4mm", "property": "band gap under pressure", "method": {"name": "r²SCAN, from cells of slightly less and more volume with the shape and atoms relaxed, at 0 K", "program": "dft", "known_error": "In our tests of r²SCAN on nine mostly stiff crystals without moments, the gap's dE/d ln V was on average 1.0 eV from the measured one and its dE/dP 7 meV per GPa, though a soft crystal's error per GPa can be many times that."}, "notes": ["The remaining notes are on the crystal's structure and ground state.", "The gap in r²SCAN is typically 20 to 30% too narrow, by our tests."], "caution": "Some of these results are doubtful; see the notes after them.", "structure": {"cell": {"a": 3.95, "c": 13}, "sites": [["Ba", "2a", 0, 0, 0], ["Sr", "2a", 0, 0, 0.2888], ["Ti", "2a", 0, 0, 0.6498], ["O", "2a", 0, 0, 0.4952], ["O", "2a", 0, 0, 0.8003], ["O", "4b", 0, 0.5, 0.1524]], "relaxed_in": "r²SCAN", "starting_structure": "a calculated one from the Alexandria database"}, "values": {"gap_slope_with_pressure_meV_per_GPa": 6.4, "gap_slope_with_log_volume_eV": -0.78, "least_direct_gap_slope_with_log_volume_eV": -0.83, "hydrostatic_bulk_modulus_GPa": 122}, "ground_state": {"method": "r²SCAN", "program": "dft", "energy_above_hull_meV_per_atom": 24, "band_gap_eV": 2.34, "magnetic_order": "none"}, "notes_on_the_results": {"notes": ["With 2% less and more volume (steps of 0.02 in ln V), and the shape and atoms relaxed, the pressure changes by +2.60 and −2.30 GPa, which is a bulk modulus of 122 GPa. Each 1% of volume changes a by 0.30% and c by 0.41%.", "The r²SCAN gap changes by +12 meV when squeezed and by −19 meV when stretched, so dE/d ln V is −0.78 eV and dE/dP is 6.4 meV per GPa. The two sides differ, so that slope is rough.", "The least direct gap changes by +17 meV when squeezed and by −16 meV when stretched, so its dE/d ln V is −0.83 eV and its dE/dP is 6.8 meV per GPa.", "A slope of under 1 eV in the volume is within the method's error, so even its sign is unsure."]}, "run_times": {"this_property": ["r²SCAN relaxation in a fixed cell, 5 runs (7 atoms, 400 k-points): from 17 s (2 steps) to 35 s (6 steps) on 4 vCPUs (AMD EPYC), summing to 2.2 min.", "r²SCAN single point with band energies, 3 runs (7 atoms, 100 k-points): from 12 s (bands at 50 k-points) to 12 s (bands at 40 k-points) on 4 vCPUs (AMD EPYC), summing to 36 s.", "Together these used 11 vCPU-minutes."]}}